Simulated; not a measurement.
{"material": "R-3m YOF(01-12) on Im-3m W(111)", "what": "A dielectric film's permittivity, and the inverse capacitance of its ideal interface, calculated in r²SCAN+rVV10", "check_against_measurements": "The interface capacitance from this method failed its check against measurements, so it is only an ideal, abrupt interface's and shouldn't be taken for a real device's. On six measured capacitors it did worse than guessing, being about 60 m²/F too low for two of amorphous Al₂O₃, for which sapphire stood in, and from 7 too low to 9 too high for the others. The permittivities were far better than guessing, but also missed the bars that were set beforehand: the static one through a few crystals with soft modes, and the electronic one narrowly.", "cell": {"method": "Both lattices are from r²SCAN+rVV10 in VASP, and the electrode is strained to fit the film. This is the pair's smallest fit, whose faces needn't be those that would grow. The learned potential PET-MAD, with D3's dispersion, relaxed 32 placings and chose the endings and how the two lie. r²SCAN+rVV10 in our DFT code then relaxed the stack to 0.01 eV/Å, within any symmetry that it nearly had, and with the electrode's last 3 Å held where that potential left it. The DFT runs have no spin. It wasn't searched for unstable modes, and nothing tests whether the two would react.", "film": {"bulk_lattice_lengths_A": [3.786, 3.786, 18.832], "atoms": 84, "thickness_between_outer_atoms_A": 20.3, "plane_at_the_interface_before_relaxing": "2 F and 2 O"}, "electrode": {"bulk_lattice_lengths_A": [3.159, 3.159, 3.159], "atoms": 33, "thickness_between_outer_atoms_A": 8.9, "plane_at_the_interface_before_relaxing": "3 W", "strain_in_the_plane": "−0.8% and −2.1%"}, "shortest_distance_across": "1.98 Å, from the electrode's W to the film's O"}, "definitions": "The permittivity is along the film's normal. For a film of thickness t, 1/C per area is t/(ε ε₀) plus this one interface's inverse capacitance, and a capacitor's other interface adds its own. t counts from where the film would begin if all its atoms had the density of its middle, and each Å by which that plane is moved into the film adds 11.29/ε m²/F. A negative value only means that the film acts thinner than t. The added oxide thickness is the same quantity in Å of SiO₂. The electrode's imperfect screening is included. A small part of that, the Fermi level's rise within its bands, was worked out from its levels outside the program. Here t counts from 1.24 Å above the electrode's highest atom. Our DFT code's own output counts t from the input's dielectric_boundary, midway between the two sides, and lacks that small part, so it prints another value.", "with_relaxed_ions": {"method": "r²SCAN+rVV10, on 4×4 k-points with 0.15 eV of Gaussian smearing. A charged sheet over the film draws in 3×10¹² electrons per cm², and the values come from a straight line through the potential's change in the film. The ions relax in its field, at 0 K, with the film free along its normal and in shear but clamped in its plane. Constant forces cancel those that the first relaxation left.", "program": "Our DFT code (PAW, 500 eV)", "known_error": "The permittivity was a median of 4% from measurements at room temperature, on 39 crystals, but four of the five measured above 30 came out 18 to 110% too high. The inverse capacitance failed its check, and in trials on about 40 stacks a thicker film, a tighter relaxation or an electrode's finer k-mesh moved it by up to 0.8 m²/F, but for one that then fell into another structure.", "errors_from_the_lines_bend_and_any_leak_alone": {"permittivity": 0.05, "inverse_capacitance_m2_per_F": 0.05}, "static_permittivity": 12.0, "inverse_interface_capacitance_m2_per_F": -1.3, "added_oxide_thickness_A": -0.4}, "with_frozen_ions": {"method": "r²SCAN+rVV10, on 4×4 k-points with 0.15 eV of Gaussian smearing. A charged sheet over the film draws in 3×10¹² electrons per cm², and the values come from a straight line through the potential's change in the film. The ions are frozen.", "program": "Our DFT code (PAW, 500 eV)", "known_error": "The permittivity was 5% too high on average, against 36 measured crystals. This inverse capacitance wasn't compared with measurements. A k-mesh twice as fine moved it by up to 0.3 m²/F on ten electrodes. VASP repeated it within 0.5 on five of the six stacks that had a value in both codes.", "errors_from_the_lines_bend_and_any_leak_alone": {"permittivity": 0.001, "inverse_capacitance_m2_per_F": 0.02}, "electronic_permittivity": 3.31, "inverse_interface_capacitance_m2_per_F": -0.5, "added_oxide_thickness_A": -0.2}, "bulk_crystal": {"method": "The dielectric response of the film's bulk crystal in r²SCAN+rVV10, along the film's normal, at 0 K and in a fixed cell", "program": "our DFT code", "known_error": "Against measurements, the electronic value was 5% too high on average (41 crystals). The static one was a median of 5% off (43), but up to 60% too high where a mode is soft, and over three times too high in rutile.", "pressure_at_this_lattice_GPa": 0.0, "static_permittivity": 12.1, "electronic_permittivity": 3.31}, "structure": {"about": "As relaxed above. The first 84 atoms are the film's.", "cell_in_the_plane_A": [[-7.572, 0.0], [-3.786, -6.647]], "symbols": "O F Y Y F O O F Y Y F O O F Y Y F O O F Y Y F O O F Y Y F O O F Y Y F O O F Y Y F O O F Y Y F O O F Y Y F O O F Y Y F O O F Y Y F O O F Y Y F O O F Y Y F O O F Y Y F O W W W W W W W W W W W W W W W W W W W W W W W W W W W W W W W W W", "positions_A": "-5.93 -3.15 37.03; -7.82 -6.51 37.17; -5.93 -5.21 36.30; -7.82 -2.24 36.28; -5.93 -0.83 35.58; -4.04 -4.38 35.46; -7.82 -2.01 34.03; -5.93 -5.49 33.95; -7.82 -4.14 33.24; -5.93 -1.12 33.18; -4.04 -6.42 32.48; -5.93 -3.26 32.41; -5.93 -0.92 30.92; -7.82 -4.41 30.85; -5.93 -3.06 30.16; -4.04 -0.04 30.07; -5.93 -5.34 29.38; -4.04 -2.18 29.32; -7.82 -6.49 27.82; -5.93 -3.33 27.76; -7.82 -1.98 27.07; -5.93 -5.60 26.97; -4.03 -4.25 26.28; -5.93 -1.10 26.22; -5.93 -5.41 24.73; -7.82 -2.25 24.66; -5.93 -0.91 23.97; -7.82 -4.52 23.87; -5.93 -3.19 23.19; -4.03 -0.02 23.12; -7.82 -4.31 21.62; -5.93 -1.20 21.57; -7.82 -6.47 20.88; -5.92 -3.46 20.76; -4.04 -2.05 19.99; -5.93 -5.60 20.06; -5.90 -3.34 18.52; -7.83 -0.02 18.55; -6.01 -5.42 17.73; -7.82 -2.20 17.79; -5.86 -1.04 17.37; -4.05 -4.80 16.83; -2.14 -3.15 37.03; -4.04 -6.51 37.17; -9.71 -5.21 36.30; -4.04 -2.24 36.28; -2.14 -0.83 35.58; -7.82 -4.38 35.46; -4.04 -2.01 34.03; -9.71 -5.49 33.95; -4.04 -4.14 33.24; -2.14 -1.12 33.18; -7.82 -6.42 32.48; -2.14 -3.26 32.41; -2.14 -0.92 30.92; -4.04 -4.41 30.85; -2.14 -3.06 30.16; -7.82 -0.04 30.07; -9.71 -5.34 29.38; -7.82 -2.18 29.32; -4.04 -6.49 27.82; -2.14 -3.33 27.76; -4.04 -1.98 27.07; -9.71 -5.60 26.97; -7.82 -4.25 26.28; -2.14 -1.10 26.22; -9.71 -5.41 24.73; -4.04 -2.25 24.67; -2.14 -0.91 23.98; -4.04 -4.52 23.89; -2.14 -3.18 23.20; -7.82 -0.01 23.13; -4.03 -4.31 21.63; -2.14 -1.20 21.57; -4.04 -6.45 20.89; -9.72 -3.45 20.78; -7.82 -2.10 20.06; -9.71 -5.60 20.05; -2.18 -3.33 18.54; -4.02 0.11 18.47; -9.65 -5.42 17.78; -4.03 -2.51 17.61; -2.19 -1.05 17.26; -7.84 -4.22 16.83; -6.50 -5.63 6.00; -7.76 -3.42 6.75; -1.45 -1.20 7.56; -6.50 -5.63 8.53; -3.98 -1.20 9.43; -1.45 -1.20 10.40; -6.50 -5.63 11.31; -3.98 -1.19 12.24; -1.40 -1.21 13.24; -6.46 -5.62 13.99; -3.92 -1.18 14.71; -2.72 -3.42 6.00; -3.97 -1.20 6.75; -9.02 -5.63 7.56; -2.71 -3.41 8.53; -3.97 -5.63 9.45; -9.02 -5.64 10.39; -2.71 -3.41 11.32; -3.97 -5.63 12.22; -9.07 -5.63 13.23; -2.70 -3.40 14.03; -4.01 -5.49 14.94; -6.50 -1.20 6.00; -3.97 -5.63 6.75; -5.24 -3.42 7.56; -6.50 -1.20 8.53; -7.76 -3.41 9.46; -5.23 -3.40 10.39; -6.50 -1.20 11.35; -7.76 -3.43 12.21; -5.27 -3.40 13.24; -6.55 -1.21 14.13; -7.78 -3.63 14.94"}, "run_times": ["structure search with the learned potential PET-MAD and D3 (117 atoms): 160 s on 16 vCPUs (Intel Xeon).", "r²SCAN+rVV10 relaxation of the stack in our DFT code (117 atoms): 1,672 s on 16 vCPUs (Intel Xeon).", "r²SCAN+rVV10 gating of the stack with frozen ions in our DFT code (117 atoms): 683 s on 16 vCPUs (AMD EPYC).", "r²SCAN+rVV10 gating of the stack with relaxed ions in our DFT code (117 atoms): 1,332 s on 32 vCPUs (AMD EPYC).", "r²SCAN+rVV10 dielectric response of the bulk crystal in our DFT code (6 atoms): 47 s on 16 vCPUs (AMD EPYC)."]}